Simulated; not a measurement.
{"formula": "Y3Cu2Ag3", "space_group": "P-62m", "property": "orbital make-up of the electronic states", "method": {"name": "r²SCAN, with Löwdin's projections of the states", "program": "our DFT code", "known_error": "In our tests on 61 crystals, our DFT code and VASP agreed within 0.05 eV on a centre and 1 point on a share nine times in ten, but another choice of orbitals often changes a share by 10 to 60% of itself, and typically moves a centre by 0.1 eV, or by 0.3 for an early metal's d and 0.7 for a metal's p."}, "notes": ["Our DFT code projects the states on free atoms' orbitals, made orthogonal by Löwdin's method, and our own script averages over energy, so counts and shares are approximate.", "A shell's centre is the mean energy of the middle 80% of its filled states, over all its element's atoms, and its marks are the means around their 10% and 90% points. Its count includes its share of the bonds, so a formally empty shell has one too.", "Energies are from the Fermi level, and states are counted down to −12 eV, or −17 for Y 4d. A shell may have gaps between its marks, so its centre is a mean and needn't be a level. Weight in a distant band can pull a mark far out, and the centre too.", "Densities of states are of both spins, and are converged to about 5%, except beside narrow peaks and in dips. Those at the Fermi level are averaged over about 0.1 eV, so beside a steep edge they take in its tail.", "The rest of the states lies in shells that aren't named, such as most elements' outer s, or in no orbital, as between the atoms. Most metals' empty p shells aren't projected on, so their neighbours' counts and shares take in part of that weight.", "The d shell of Y is wide enough to take in part of the neighbours' states, so its weight in the filled states and at the Fermi level can be too high."], "values": {"filled_shells": {"Y 4d": {"electrons_per_atom": 2.2, "centre_eV": -2.11, "lower_mark_eV": -5.2, "upper_mark_eV": -0.2}, "Cu 3d": {"electrons_per_atom": 9.7, "centre_eV": -3.36, "lower_mark_eV": -4.0, "upper_mark_eV": -3.0}, "Ag 4d": {"electrons_per_atom": 9.8, "centre_eV": -5.15, "lower_mark_eV": -5.7, "upper_mark_eV": -4.2}}, "states_at_the_fermi_level_per_eV_per_atom": 0.59, "mean_states_per_eV_per_atom_in_ranges_from_the_fermi_level": {"−1.5 to 0 eV": 0.45, "−0.3 to 0 eV": 0.75, "0 to 0.3 eV": 0.64, "0 to 1.5 eV": 0.72}, "shares_at_the_fermi_level_percent": {"Y 4d": 65, "Ag 4d": 3, "Cu 3d": 2, "the rest": 30}, "states_at_the_fermi_level_per_eV_per_atom_of_its_element": {"Y 4d": 1.02, "Cu 3d": 0.058, "Ag 4d": 0.04}}, "structure": {"cell": {"a": 7.229, "c": 3.723}, "sites": [["Y", "3f", 0.4022, 0, 0], ["Cu", "2d", "1/3", "2/3", 0.5], ["Ag", "3g", 0.7632, 0, 0.5]], "relaxed_in": "r²SCAN", "starting_structure": "a calculated one from the Alexandria database"}, "ground_state": {"method": "r²SCAN", "program": "our DFT code", "energy_above_hull_meV_per_atom": 40, "magnetic_order": "none"}, "notes_on_the_results": {"notes": ["Within 1.5 eV of the Fermi level the density of states, per eV and atom and averaged over about 0.1 eV, is highest (1.05) at +0.65 eV. It stays above half of that from −0.42 to +1.28 eV. Within 1.5 eV of the Fermi level it is lowest (0.30) at −1.05 eV."]}, "run_times": {"this_property": ["Our DFT code, r²SCAN single point with density of states (8 atoms, 360 k-points, 2,178-point k-mesh for the density of states): 59 s on 4 vCPUs (AMD EPYC)."]}}